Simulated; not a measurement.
{"formula": "W3Al", "space_group": "Pm-3n", "property": "electric field gradients and quadrupole couplings", "method": {"name": "r²SCAN", "program": "dft", "known_error": "In our tests on 74 crystals, 83 quadrupole couplings of various elements lay typically 10% from the measured ones, and within 25% four times in five, though small ones can be far off."}, "notes": ["The gradients are for atoms at rest. Vzz is the tensor's principal value of largest size.", "Spin–orbit coupling is left out, which can move the gradients at and beside W. In our tests it moved some heavy elements' by next to nothing, and Bi's in Bi₂Se₃ by over half.", "We haven't compared a gradient at W with measurement, so the known error doesn't cover it."], "structure": {"cell": {"a": 4.972}, "sites": [["W", "6c", 0.25, 0, 0.5], ["Al", "2a", 0, 0, 0]], "relaxed_in": "r²SCAN", "starting_structure": "a calculated one from the Alexandria database"}, "values": {"sites": {"W": {"Vzz_1e21_V_per_m2": 4.14, "asymmetry": 0.0, "Vzz_axis": "along ⟨100⟩ (towards a neighbouring W)"}, "Al": {"Vzz_1e21_V_per_m2": 0.0}}}, "ground_state": {"method": "r²SCAN", "program": "dft", "energy_above_hull_meV_per_atom": 0, "magnetic_order": "none"}, "notes_on_the_results": {"notes": ["Among the atoms of W, Vzz lies along 3 different directions.", "By Löwdin's projections, W's d orbitals hold 5.10 electrons, and dxy + dx²−y² − (dxz + dyz)/2 − dz² is −0.02, with z along the axis of Vzz. These counts move charge from anions to cations, so they compare only between sites with like neighbours, and to about 0.03 electron. A positive imbalance makes Vzz more positive, but uneven p orbitals, which aren't counted, often outweigh it."]}, "run_times": {"this_property": ["r²SCAN single point with electric field gradients, 2 runs (8 atoms): 7 s (1,458 k-points) and 11 s (3,456 k-points) on 4 vCPUs (AMD EPYC).", "r²SCAN single point (8 atoms, 686 k-points): 6 s on 4 vCPUs (AMD EPYC).", "Together these used 96 vCPU-seconds."]}}